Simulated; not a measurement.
{"formula": "NiPtF2", "space_group": "R-3m", "property": "band gap", "method": {"name": "HSE06, without phonons or spin–orbit coupling", "program": "dft", "known_error": "In our tests HSE06 left no gap in two magnets that are measured to have one of about 1 eV or more."}, "notes": ["The calculation keeps the crystal's symmetry, so it could miss a gap that needs orbitals or charges to order, or atoms to pair.", "Spin–orbit coupling, which is left out, can open a gap in a partly filled 4d or 5d shell.", "The remaining notes are on the crystal's structure and ground state.", "The magnetic orders were compared without spin–orbit coupling, which is strong on Pt, and can change which is lowest.", "r²SCAN+U+rVV10 can choose the wrong magnetic order, or give one to a crystal that really has none."], "caution": "Some of these results are doubtful; see the notes after them.", "structure": {"cell": {"a": 2.761, "c": 25.992}, "sites": [["Ni", "3a", 0, 0, 0], ["Pt", "3b", 0, 0, 0.5], ["F", "6c", 0, 0, 0.3773]], "relaxed_in": "r²SCAN+U+rVV10 (U = 2.4 eV on Ni)", "starting_structure": "a calculated one from the Alexandria database"}, "values": {"band_gap_eV": 0.0, "sizes_of_the_largest_moments_within_atomic_spheres_μB": {"Ni": 1.72, "Pt": 0.24, "F": 0.12}}, "ground_state": {"method": "r²SCAN+U+rVV10", "program": "dft", "energy_above_hull_meV_per_atom": 539, "band_gap_eV": 0.0, "band_gap_with_spin_orbit_eV": 0.0, "magnetic_order": "ferromagnetic", "kind_of_order_is_decided_in_this_method": false}, "notes_on_the_results": {"notes": ["Those differ slightly, which adds to the error of any difference between the runs, and can by itself fail a check.", "Neither spin has a gap at the Fermi level in HSE06.", "The remaining notes are on the crystal's structure and ground state.", "The magnetic order is undecided, since the lowest states are too close to rank with confidence.", "The crystal comes out as a metal with its U, which suits insulators: a U favours moments, and an order of charges or orbitals that would open a gap can be missed."]}, "run_times": {"this_property": ["HSE06 single point with band energies (4 atoms, 432 k-points, bands at 6 k-points, spin-polarised): 2.7 min on 16 vCPUs (AMD EPYC).", "PBEsol+U single point, 2 runs (4 atoms, 49 k-points, spin-polarised): 6 to 14 s each on 4 vCPUs (Intel Xeon).", "PBEsol+U search for the lowest filling of the orbitals (4 atoms, 49 k-points, spin-polarised, light settings): 37 s on 4 vCPUs (Intel Xeon).", "PBEsol+U single point, 2 runs (4 atoms, 49 k-points, spin-polarised): 4 to 9 s each on 4 vCPUs (Intel Xeon).", "HSE06 single point with band energies (4 atoms, 432 k-points, bands at 6 k-points, spin-polarised): 36 s on 16 vCPUs (AMD EPYC).", "Together these used 57 vCPU-minutes."]}}